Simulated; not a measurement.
{"formula": "HfCo4As2", "space_group": "P4_2/mnm", "property": "relaxed structure and formation energy", "method": {"name": "r²SCAN", "program": "dft", "known_error": "On magnetic metals in our tests, it missed measured formation enthalpies by 0.08 eV per atom and volumes by 2% on average. Its competing phases and elements may have used any of our builds. Put on one zero, their energies agreed within 0.13 meV per atom in nine of ten, but about one magnetic run in fifty ended in another state."}, "notes": ["A learned potential took the relaxation's first steps, and DFT finished it. No distortion of lower symmetry was looked for, except any that an order of spins or orbitals brings, so the crystal may be unstable against one.", "The values with spin–orbit coupling rest on a further run, with no atom moved and the spins started along c. All the others leave it out.", "The hull is built from a list of measured and predicted phases of these elements, in the same method. Most of those were relaxed by a learned potential and then loosely by DFT, which in a few left the potential's cell as it was.", "In our tests the cohesive energies of 22 transition metals missed by 0.4 eV per atom on average, and a compound carries its elements' errors in proportion.", "The states at the Fermi level are averaged over about 0.1 eV.", "Our list of phases has no other structure of this formula, so none was compared.", "r²SCAN puts the magnetic metals Cr, Fe and Co too low in energy beside many of their compounds, so one that has been made can seem unstable, most of all where that element is among its competing phases. In our tests, the formation energies of CoSb, Co₂P, Zr₂Co, HfCo₂, FeGe, FeSi and Cr₃Si lay about 0.1 to 0.2 eV per atom above measured ones, but those of Pt's alloys with Cr or Fe (CrPt₃, FePt, FePt₃ and Fe₃Pt) lay about as far below.", "r²SCAN can give a metal moments that are too large, or that the real one lacks, and can choose the wrong order."], "caution": "Some of these results are doubtful; see the notes after them.", "structure": {"cell": {"a": 7.002, "c": 3.754}, "sites": [["Hf", "2a", 0, 0, 0], ["Co", "8i", 0.15, 0.5897, 0], ["As", "4f", 0.286, 0.286, 0]], "relaxed_in": "r²SCAN", "before_relaxation": {"source": "a calculated one, made by putting other elements into a structure from the Materials Project or the Crystallography Open Database and relaxing it with the learned potential PET-OMat", "space_group": "P4_2/mnm", "cell": {"a": 7.048, "c": 3.688}, "sites": [["Hf", "2a", 0, 0, 0], ["Co", "8i", 0.1542, 0.5851, 0], ["As", "4f", 0.2814, 0.2814, 0]]}}, "values": {"formation_energy_eV_per_atom": -0.336, "energy_above_hull_meV_per_atom": 73, "cohesive_energy_eV_per_atom": 4.77, "band_gap_eV": 0.0, "states_at_fermi_level_per_eV_per_atom": 0.34, "unenhanced_sommerfeld_coefficient_mJ_per_K2_per_mol_of_atoms": 0.8, "density_g_per_cm3": 10.18, "volume_Å3_per_atom": 13.15, "magnetic_order": "antiferromagnetic", "kind_of_order_is_decided_in_this_method": true, "net_moment_μB_per_formula_unit": 0.0, "formation_energy_with_spin_orbit_eV_per_atom": -0.335, "band_gap_with_spin_orbit_eV": 0.0, "states_at_fermi_level_with_spin_orbit_per_eV_per_atom": 0.34, "dimensions_of_bonding": 3, "is_polar": false, "nearest_neighbours_Å": {"Co–As": 2.33, "Hf–As": 2.83}, "neighbours": {"Hf": "6 As at 2.83 Å, 12 Co (4 at 3.06 and 8 at 3.15 Å) and 2 Hf at 3.75 Å [HfAs₆ octahedron, angles 83 to 97°]", "Co": "3 As (1 at 2.33 and 2 at 2.37 Å), 6 Co (1 at 2.45, 4 at 2.55 and 1 at 2.58 Å) and 3 Hf (1 at 3.06 and 2 at 3.15 Å) [1 more As at 3.17 Å]", "As": "6 Co (2 at 2.33 and 4 at 2.37 Å) and 3 Hf at 2.83 Å"}, "lowest_mixture_of_other_formulas": [{"formula": "HfCoAs", "space_group": "F-43m", "share_of_atoms": 0.429, "formation_energy_eV_per_atom": -0.818, "structure_is_from": "Alexandria"}, {"formula": "Co", "share_of_atoms": 0.357}, {"formula": "CoAs2", "space_group": "P2_1/c", "share_of_atoms": 0.214, "formation_energy_eV_per_atom": -0.277, "structure_is_from": "the Materials Project"}], "energy_above_that_mixture_meV_per_atom": 73}, "notes_on_the_results": {"notes": ["Through its 6 As, Hf shares edges with 2 Hf and 12 Co, and corners with 8 Hf (Hf–As–Hf 138°) and 12 Co. Through its 3 As, Co shares edges with 3 Hf and 1 Co, and corners with 3 Hf and 13 Co (Co–As–Co 66 to 148°).", "The formation energy is relative to hcp Hf, ferromagnetic fcc Co (lower in r²SCAN than its usual form) and black As (not its usual form).", "The relaxed crystal is itself among the listed phases, one built by analogy with a form of HfNi₄As₂.", "In its magnetic order, a distortion strains the crystal by up to 0.8% and shifts atoms by up to 0.02 Å, which is averaged out in the structure that is given."]}, "run_times": {"relaxation_and_ground_state": ["The learned potential PET-OMat, first guess at the structure, which DFT may not use (14 atoms): 7 s on 4 vCPUs (Intel Xeon).", "r²SCAN single point, 20 runs: from 15 s (14 atoms, 180 k-points, light settings) to 4.4 min (28 atoms, 252 k-points, spin-polarised) on 4 vCPUs, summing to 26 min.", "r²SCAN single point, 4 runs (spin-polarised): from 25 s to 84 s (both of those: 28 atoms, 96 k-points, light settings) on 16 vCPUs, summing to 3.0 min.", "r²SCAN single point (56 atoms, 4×4×4 k-mesh, spin-polarised, light settings): 10 s on one H100 GPU.", "r²SCAN relaxation (14 atoms, 216 k-points, spin-polarised, 5 steps): 71 s on 4 vCPUs (Intel Xeon 6975P-C).", "r²SCAN relaxation, 2 runs (28 atoms, 108 k-points, spin-polarised): 56 s (5 steps) and 2.0 min (7 steps) on 16 vCPUs (AMD EPYC).", "r²SCAN single point (14 atoms, 180 k-points, spin-polarised, light settings): 79 s on one H100 GPU.", "r²SCAN single point with band energies (28 atoms, 252 k-points, bands at 138 k-points, spin-polarised): 2.3 min on 16 vCPUs (AMD EPYC).", "r²SCAN single point with density of states (28 atoms, 48 k-points, 384-point k-mesh for the density of states, spin-polarised): 52 s on 16 vCPUs (Intel Xeon).", "r²SCAN+SOC single point with density of states (28 atoms, 48 k-points, 384-point k-mesh for the density of states): 10 s on one H100 GPU.", "Together these used 4.2 vCPU-hours and 99 s of an H100."]}}